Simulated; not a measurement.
{"formula": "BaNi2As2", "space_group": "I4/mmm", "property": "phonon spectrum", "method": {"name": "harmonic phonons by finite displacements in r²SCAN", "program": "The DFT code for the forces and phonopy 4.13 for the interpolation, with our own scripts for the force constants and sums", "known_error": "In our tests on crystals that r²SCAN makes metals without moments, the entropy at 298 K was typically 2% from the measured one and at worst 13% too low (13 crystals), the highest optical frequency at Γ, without any longitudinal shift, typically 4% and at worst 14% (14), and the zone's boundary wasn't tested."}, "notes": ["The force constants are from frozen waves at 10 distinct wavevectors, on a superlattice that is at least 11 Å across. The softest waves were calculated again with more k-points.", "The electrons are smeared by 0.15 eV, which weakens any anomaly that comes from the Fermi surface.", "The sums over the modes are given whether or not the crystal survives to each temperature, and leave out anharmonicity, thermal expansion and the electrons' part.", "The k-points can move a metal's low modes far: in our tests a denser mesh raised one by half in one metal, and made a large imaginary one real in another.", "An instability that the Fermi surface causes between the calculated wavevectors could be missed, as could a weak one to a uniform strain.", "The Debye temperature is that of a Debye spectrum with the same mean frequency, and can lie far from the usual one, which rests on the sound waves.", "The dispersion's lines are in the reciprocal axes of the conventional cell, and run from Γ up to the wave that doubles the primitive cell. A point with * is interpolated, which is least sure for the lowest branches, and can make a real mode imaginary.", "Wavevectors q are in the reciprocal axes of the conventional cell."], "values": {"has_imaginary_modes": false, "highest_frequency_cm-1": 245, "optical_frequencies_at_gamma_cm-1": [30, 30, 91, 91, 102, 168, 187, 224, 239, 239, 245, 245], "frequencies_at_zone_boundary_cm-1": {"q = (0, 0, 1)": [25, 25, 55, 55, 77, 77, 79, 81, 163, 171, 228, 239, 239, 245, 245], "q = (1/2, 0, 1/2)": [44, 54, 64, 70, 77, 82, 113, 140, 142, 210, 212, 221, 221, 238, 238], "q = (1/2, 1/2, 0)": [45, 74, 82, 83, 84, 91, 93, 175, 176, 201, 201, 218, 219, 220, 220]}, "dispersion_cm-1": {"(ζ, 0, 0)": {"ζ = 0": [0, 0, 0, 30, 30, 91, 91, 102, 168, 187, 224, 239, 239, 245, 245], "ζ = 1/4*": [28, 32, 47, 82, 84, 85, 90, 95, 163, 188, 220, 233, 235, 238, 242], "ζ = 1/2": [47, 50, 67, 70, 73, 84, 113, 141, 141, 209, 214, 221, 221, 238, 238], "ζ = 3/4*": [35, 57, 59, 61, 73, 88, 96, 103, 162, 180, 223, 234, 235, 238, 242], "ζ = 1": [25, 25, 55, 55, 77, 77, 79, 81, 163, 171, 228, 239, 239, 245, 245]}, "(ζ, ζ, 0)": {"ζ = 0": [0, 0, 0, 30, 30, 91, 91, 102, 168, 187, 224, 239, 239, 245, 245], "ζ = 1/8*": [33, 42, 44, 52, 57, 87, 94, 98, 166, 186, 222, 237, 238, 241, 241], "ζ = 1/4": [56, 66, 71, 78, 87, 88, 97, 102, 165, 185, 216, 229, 232, 233, 234], "ζ = 3/8*": [56, 73, 74, 85, 87, 91, 96, 148, 171, 193, 212, 216, 223, 225, 228], "ζ = 1/2": [45, 74, 82, 83, 84, 91, 93, 175, 176, 201, 201, 218, 219, 220, 220]}, "(0, 0, ζ)": {"ζ = 0": [0, 0, 0, 30, 30, 91, 91, 102, 168, 187, 224, 239, 239, 245, 245], "ζ = 1/4*": [12, 12, 25, 32, 32, 90, 90, 101, 168, 185, 225, 239, 239, 245, 245], "ζ = 1/2": [20, 20, 40, 40, 47, 86, 86, 98, 166, 180, 227, 239, 239, 245, 245], "ζ = 3/4*": [24, 24, 50, 50, 66, 81, 81, 91, 164, 173, 228, 239, 239, 245, 245], "ζ = 1": [25, 25, 55, 55, 77, 77, 79, 81, 163, 171, 228, 239, 239, 245, 245]}}, "density_of_states": {"bin_width_cm-1": 20, "percent_of_modes": [0, 2, 11, 13, 18, 5, 2, 4, 5, 4, 9, 23, 2]}, "mean_frequency_cm-1": 142, "mean_frequency_by_element_cm-1": {"Ba": 81, "Ni": 156, "As": 158}, "debye_temperature_of_the_mean_frequency_K": 272, "widest_gap_cm-1": 0, "zero_point_energy_meV_per_atom": 26.3, "vibrational_free_energy_meV_per_atom": {"50 K": 25, "100 K": 20, "200 K": -4, "298 K": -39, "600 K": -191, "1000 K": -451}, "vibrational_entropy_J_per_K_mol_atoms": {"50 K": 6.0, "100 K": 15.5, "200 K": 29.6, "298 K": 38.9, "600 K": 55.9, "1000 K": 68.5}, "isochoric_heat_capacity_J_per_K_mol_atoms": {"50 K": 9.9, "100 K": 17.5, "200 K": 22.5, "298 K": 23.8, "600 K": 24.6, "1000 K": 24.8}, "isochoric_specific_heat_at_298_K_J_per_g_K": 0.294, "mean_on_site_force_constant_N_per_m": {"Ba": 57, "Ni": 101, "As": 134}, "rms_displacement_along_one_axis_at_298_K_Å": {"Ba": 0.104, "Ni": 0.123, "As": 0.111}, "rms_displacement_along_one_axis_at_0_K_Å": {"Ba": 0.041, "Ni": 0.051, "As": 0.045}, "rms_displacement_by_axis_at_298_K_Å": {"Ba": {"c": 0.107, "perpendicular to c": 0.102}, "Ni": {"c": 0.109, "perpendicular to c": 0.129}, "As": {"c": 0.115, "perpendicular to c": 0.11}}}, "measured": ["Measured on BaNi2As2 (C2/m): Debye temperature 211 K.", "Measured on BaNi2As2 (C2/m): Debye temperature 250 K (from the low-temperature heat capacity).", "Measured: highest zone-centre phonon 235.2 cm⁻¹ (tetragonal ThCr2Si2-type, single crystal, 300 K, polarised Raman scattering)."], "structure": {"cell": {"a": 4.098, "c": 11.97}, "sites": [["Ba", "2a", 0, 0, 0], ["Ni", "4d", 0, 0.5, 0.25], ["As", "4e", 0, 0, 0.3438]], "relaxed_in": "r²SCAN", "starting_structure": "a calculated one from the Materials Project"}, "ground_state": {"method": "r²SCAN", "program": "dft", "energy_above_hull_meV_per_atom": 0, "magnetic_order": "none"}, "notes_on_the_results": {"notes": ["The zone's boundary is listed only where a wave doubles the cell. The softest mode there has 50% of its kinetic energy on Ni and 41% on As, and moves the atoms mostly perpendicular to c. Ni moves furthest.", "The spectrum has no gap wider than 6 cm⁻¹."]}, "run_times": {"this_property": ["r²SCAN single point, 2 runs (5 atoms): 14 s (1,152 k-points) and 19 s (2,048 k-points) on 4 vCPUs (Intel Xeon).", "r²SCAN single point, 37 runs: from 14 s (5 atoms, 1,152 k-points) to 2.2 min (20 atoms, 288 k-points) on 16 vCPUs, summing to 32 min.", "phonopy, phonon spectrum and thermal properties from given force constants (5 atoms): 1 s on 4 vCPUs (AMD EPYC).", "phonopy, phonon density of states from given force constants (5 atoms): 1 s on 4 vCPUs (AMD EPYC).", "phonopy, phonon dispersion from given force constants (5 atoms): 1 s on 4 vCPUs (AMD EPYC).", "Together these used 8.5 vCPU-hours."]}}